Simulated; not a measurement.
{"formula": "Fr3CaMn2F9", "space_group": "P-3m1", "property": "magnetocrystalline anisotropy and orbital moments", "method": {"name": "r²SCAN with spin–orbit coupling, in the projected form, by second variation", "program": "dft", "known_error": "On insulators with first-row d³ or high-spin d⁵ ions in our tests, it missed the measured anisotropy by up to 0.35 meV per magnetic atom. On eight of those in the DFT code, second variation missed by up to 0.13 meV, which was half of that crystal's measured value, and gave the wrong sign for one with a tiny anisotropy. r²SCAN has no unique form for spins that can tilt. On 60 random magnets with small cells, in the DFT code but with older PAW data and coarser k-meshes, the spin–orbit part in its multicollinear form, which we trust less, differed from the projected form's by a median of 21%, and had the other sign for 6. In the projected form, second variation came within 10% of self-consistent runs for 56 of the 58 of those that had both."}, "notes": ["In the calculated order, spins are opposed in all of the Mn–Mn pairs at 4.40 Å and in none at 6.28 Å. The real crystal's pattern can be another.", "The anisotropy is for 0 K, and includes the dipolar energy. We haven't tested the orbital moments against measurements.", "An element's sites are numbered as they come in the structure.", "The remaining notes are on the crystal's structure and ground state.", "Nearly all the compounds of Fr from which the hull is built are copies of like elements' compounds, so a missing competing phase is likelier than usual.", "In our tests on five chlorides and bromides, the gap in r²SCAN with a U was up to 1.5 eV too narrow. We have tested no fluoride, whose gap may be several eV too narrow.", "r²SCAN+U can choose the wrong magnetic order, or give one to a crystal that really has none."], "caution": "Some of these results are doubtful; see the notes after them.", "structure": {"cell": {"a": 6.276, "c": 7.687}, "sites": [["Fr", "1a", 0, 0, 0], ["Fr", "2d", "1/3", "2/3", 0.3305], ["Ca", "1b", 0, 0, 0.5], ["Mn", "2d", "1/3", "2/3", 0.8375], ["F", "3e", 0.5, 0, 0], ["F", "6i", 0.1721, 0.8279, 0.6732]], "relaxed_in": "r²SCAN+U (U = 1.7 eV on Mn)", "starting_structure": "a guess, made by putting other elements into another crystal's structure, with its cell estimated from like compounds, by learned potentials and a fit to DFT's volumes"}, "values": {"anisotropy_constant_MJ_per_m3": -0.023, "anisotropy_energy_meV_per_magnetic_atom": -0.019, "easy_plane_at_right_angles_to": "c", "direction_is_clear_of_the_known_error": false, "orbital_moments_μB": {"spins along c": {"Mn": 0.002}, "spins along a": {"Mn": 0.002}}}, "ground_state": {"method": "r²SCAN+U", "program": "dft", "energy_above_hull_meV_per_atom": 9, "magnetic_order": "antiferromagnetic"}, "notes_on_the_results": {"notes": ["Spin–orbit coupling is added to the collinear state by second variation. In r²SCAN the spin moments within atomic spheres are Mn ±4.29, F2 ±0.03 μB. This calculation leaves out the U, so its moments and gap differ from the ground state's. Without spin–orbit coupling, and on a rough k-mesh, the gap is about 4.3 eV.", "The spins come out lying in the plane at right angles to c. Along c they cost 0.0187 meV per magnetic atom more, so K = −0.0229 MJ/m³, to within about 0.0003 from the k-points and their smearing. K is less than semilocal functionals usually miss by in an insulator, so which direction is easier isn't settled.", "In meV per magnetic atom, the energy along a less that along c is made of −0.0018 from spin–orbit coupling in second variation and −0.0169 from the dipolar fields between the atoms (without a sample's shape). Half the change in each element's spin–orbit energy is Fr −0.0014, Ca +0.0000, Mn −0.0005, F +0.0000. That splits what two elements cause together equally between them, and would add up to the first part if second order were exact.", "Orbital moments are means over a site's atoms, projected on orthogonalised (Löwdin) atomic orbitals, in second variation, and positive where parallel to the atom's spin.", "The dipolar part is summed over the spin density of the run without spin–orbit coupling. It leaves out each atom's field on itself, taking an atom to be all the points that lie nearest to it. With touching spheres as the atoms, it would be −0.0168 meV per magnetic atom, in place of −0.0169.", "In its projected form, r²SCAN sees the spin density only along the direction that is being tested, so a tilt of the spins away from that direction has no exchange field.", "By the DFT code's own check, second variation's spin–orbit part may be off even in sign, through terms of higher order in the coupling or too coarse a k-mesh.", "The finest k-mesh has 288 points, with a smearing of 0.05 eV. The directions are compared by their free energies at that smearing. The PAW data and the cutoff, of 627 eV, are the defaults of the DFT code.", "The remaining notes are on the crystal's structure and ground state.", "In rougher runs, whose k-points may differ, another magnetic order lies only 2.7 meV per Mn above the one that is given, and has a gap in r²SCAN+U that is about 0.3 eV narrower."]}, "run_times": {"this_property": ["r²SCAN single point (15 atoms, 36 k-points, spin-polarised): 12 s on 4 vCPUs (Intel Xeon).", "NumPy and SciPy, dipolar sum over the spin density: 10 s on 4 vCPUs (Intel Xeon).", "r²SCAN single point with force-theorem magnetic anisotropy, continued from the converged state, 2 runs (15 atoms, 36 k-points, spin-polarised): 36 s and 94 s (288-point k-mesh for the non-self-consistent bands) on 4 vCPUs (Intel Xeon).", "Together these used 10 vCPU-minutes."]}}